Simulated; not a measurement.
{"formula": "La6WO12", "space_group": "R-3", "property": "surface energy and band edges", "of": {"face": "(2 1 -3 4)", "termination": "2 O, with La6WO8 at 0.37 Å beneath it as cut"}, "method": {"name": "r²SCAN on a slab, with HSE06 for the band edges that are marked so", "program": "dft", "known_error": "In our tests on ten faces, ionisation energies were on average 0.4 eV off in HSE06 and 0.8 in r²SCAN, and up to 1.1 and 1.7 too low (MgO), and seven faces' affinities 0.3 and 0.4 eV off on average, and up to 0.9 and 1.2; the surface energy is untested."}, "notes": ["The band edges are the crystal's own, and leave out the face's states in the gap.", "The cut breaks 14.4 La–O (2.33 to 2.77 Å) and 1.3 W–O (1.95 Å) bonds per nm², for the two new faces together.", "The slab is bare and stoichiometric. A learned potential (PET-OMat) chose its cut and starting positions, from which r²SCAN relaxed it, with its middle held. A reconstruction may have been missed.", "The values leave out spin–orbit coupling.", "The remaining notes are on the crystal's structure and ground state.", "In a wide-gap oxide of Ti, V, Nb, Ta, Mo or W, the gap in r²SCAN is typically 0 to 15% below the measured edge of absorption, by our tests."], "values": {"surface_energy_J_per_m2": 0.94, "ionisation_energy_eV": 5.09, "electron_affinity_eV": 1.5, "ionisation_energy_hse06_eV": 5.73, "electron_affinity_hse06_eV": 1.14, "gap_at_face_eV": 3.05, "filled_surface_states_above_valence_top_eV": 0.54, "tensile_surface_stress_averaged_over_directions_N_per_m": 0.2, "outer_atoms_move_out_from_slab_middle_A": {"O": {"least": -0.35, "greatest": 0.18}}}, "structure": {"cell": {"a": 10.305, "c": 9.935}, "sites": [["La", "18f", 0.0477, 0.2561, 0.6487], ["W", "3a", 0, 0, 0], ["O", "18f", 0.0371, 0.2277, 0.4045], ["O", "18f", 0.04, 0.175, 0.8937]], "relaxed_in": "r²SCAN", "starting_structure": "a calculated one from the Alexandria database", "slab": {"atoms": 171, "thickness_A": 18.0, "surface_cell": {"a": 6.81, "b": 22.45, "gamma": 84.9}}}, "ground_state": {"method": "r²SCAN", "program": "dft", "energy_above_hull_meV_per_atom": 0, "magnetic_order": "none"}, "run_times": {"this_property": ["The learned potential PET-OMat, first guess at the structure, which DFT may not use (19 atoms): 11 s on 4 vCPUs (AMD EPYC).", "The learned potential PET-OMat, screening and relaxations of candidate slabs, 3 runs (at most 128 atoms): from 2.1 min (1 face) to 8.1 min (15 faces) on 16 vCPUs (AMD EPYC), summing to 14 min.", "r²SCAN relaxation in a fixed cell, 6 runs (cell with vacuum): from 25 s (38 atoms, 6 k-points, 9 steps) to 3.4 min (171 atoms, 3 k-points, 10 steps) on 16 vCPUs (AMD EPYC), summing to 7.6 min.", "r²SCAN single point, 8 runs (cell with vacuum): from 16 s (38 atoms, 9 k-points) to 76 s (171 atoms, 3 k-points) on 16 vCPUs (AMD EPYC), summing to 5.0 min.", "r²SCAN single point, 4 runs: from 10 s (19 atoms, 32 k-points) to 36 s (38 atoms, 4 k-points, cell with vacuum) on 4 vCPUs (AMD EPYC), summing to 82 s.", "r²SCAN single point with band energies, 3 runs (cell with vacuum): from 48 s (114 atoms, 4 k-points, bands at 6 k-points) to 3.6 min (171 atoms, 3 k-points, bands at 11 k-points) on 16 vCPUs (AMD EPYC), summing to 5.3 min.", "r²SCAN single point with band energies (19 atoms, 3×3×3 k-mesh, bands at 1 k-point): 8 s on 4 vCPUs (AMD EPYC).", "HSE06 single point with band energies (19 atoms, 3×3×3 k-mesh, bands at 3 k-points): 22 s on 16 vCPUs (AMD EPYC).", "HSE06 single point, 2 runs (4 k-points, cell with vacuum): 9.1 min (38 atoms) and 46 min (76 atoms) on 16 vCPUs (AMD EPYC).", "HSE06 single point (114 atoms, 2 k-points, cell with vacuum): 2.6 h on 32 vCPUs (Intel Xeon).", "Together these used 106 vCPU-hours.", "These runs were for 3 cuts of its faces together."]}}